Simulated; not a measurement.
{"formula": "Ca4PdGa3", "space_group": "Pmm2", "property": "Bader charges", "method": {"name": "r²SCAN, with Bader's analysis of the density", "program": "our DFT code", "known_error": "In our tests on over 100 crystals, our DFT code's and VASP's mean charges of an element differed by 0.01 e in the median, and by about 0.3 e at most, in perchlorates, where our DFT code's match a calculation with all the electrons."}, "notes": ["Sites are numbered by element in the order of the structure's list, and are given only where an element's atoms differ by 0.05 e or more.", "A Bader charge is not an oxidation state: in a salt it's usually smaller, and in an alloy it also counts how the atoms share the space.", "Our own script averages the atoms' charges, and gives any maximum of the density on a bond between two like atoms of a non-metal or metalloid to those atoms.", "Electrons between the atoms, as in an electride, count as an atom's unless the density has a maximum there."], "values": {"mean_charges_e": {"Ca": 1.34, "Pd": -1.6, "Ga": -1.25}, "charges_of_unlike_sites_e": {"Ga1": -1.01, "Ga2": -1.37, "Ga3": -1.38}, "mean_basin_volumes_Å3": {"Ca": 16.0, "Pd": 35.7, "Ga": 35.0}}, "structure": {"cell": {"a": 4.231, "b": 4.333, "c": 11.168}, "sites": [["Ca", "1a", 0, 0, 0], ["Ca", "1b", 0, 0.5, 0.2911], ["Ca", "1c", 0.5, 0, 0.5081], ["Ca", "1d", 0.5, 0.5, 0.7905], ["Pd", "1a", 0, 0, 0.7046], ["Ga", "1b", 0, 0.5, 0.5888], ["Ga", "1c", 0.5, 0, 0.2153], ["Ga", "1d", 0.5, 0.5, 0.0783]], "relaxed_in": "r²SCAN", "starting_structure": "a calculated one from the Alexandria database"}, "ground_state": {"method": "r²SCAN", "program": "our DFT code", "energy_above_hull_meV_per_atom": 26, "magnetic_order": "none"}, "run_times": {"this_property": ["Our DFT code, r²SCAN single point with Bader charges (8 atoms, 432 k-points): 45 s on 4 vCPUs (AMD EPYC)."]}}